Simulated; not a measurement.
{"formula": "VMoO5", "space_group": "P4/n", "property": "the paramagnet's gap, local moment and mass enhancement, from its frontier d bands alone", "method": {"name": "DMFT on the frontier bands, starting from the crystal as relaxed in r²SCAN+U+rVV10 (U = 1 eV on V and 2.7 eV on Mo)", "program": "w2dynamics 1.1.5; Quantum ESPRESSO 7.5; our DFT code; TRIQS 4.0.2", "settings": {"bands": "r2scan", "kelvin": 600}, "run_in": "r²SCAN+DMFT on the frontier bands at 600 K", "by_quantity": ["band gap: r²SCAN+DMFT on the frontier bands at 600 K, paramagnetic"], "in_general": "Dynamical mean-field theory, by quantum Monte Carlo without magnetic order, on only the r²SCAN d bands at the Fermi level, which must stand apart. U and J come from the constrained RPA, raised by 15% (PBEsol's by 30%) where only some d orbitals count. Only density–density terms are kept. Correlations between atoms, spin–orbit coupling and other bands, which may narrow a gap, are left out. Quantum ESPRESSO gives the bands, our DFT code U and J, w2dynamics the impurity's solution, and TRIQS the lattice sums. Our own scripts choose the bands, run the loop, fit the self-energy, and derive gaps, masses and γ.", "caveats": ["The gap is found from a self-energy that is continued from imaginary frequencies, so gaps that differ by under about 0.4 eV may differ only by noise.", "Whether and by how much the calculated U and J are raised was chosen here to suit measured gaps and heat capacities, perhaps including this crystal's."]}, "caution": "Some of these results are doubtful; see the notes after them.", "structure": {"origin_choice": 2, "cell": {"a": 6.552, "c": 4.127}, "sites": [["V", "2c", 0.25, 0.25, 0.3434], ["Mo", "2a", 0.25, 0.75, 0], ["O", "2c", 0.25, 0.25, 0.7325], ["O", "8g", 0.0367, 0.6911, 0.7563]], "relaxed_in": "r²SCAN+U+rVV10 (U = 1 eV on V and 2.7 eV on Mo)", "starting_structure": "a measured one from the Crystallography Open Database"}, "values": {"paramagnet's_state_by_DMFT_on_the_frontier_bands_(insulator_semimetal_bad_metal_damped_metal_or_Fermi_liquid)": "insulator", "paramagnet's_gap_by_DMFT_on_the_frontier_bands_in_eV": 1.6, "gap_clear_of_the_other_bands_in_DMFT_on_the_frontier_bands": false, "mass_enhancement_by_DMFT_on_the_frontier_bands": null, "electronic_heat_capacity_coefficient_γ_by_DMFT_on_the_frontier_bands_per_formula_unit_in_mJ/(mol_K²)": null, "paramagnet's_lasting_local_moment_along_one_axis_by_DMFT_on_the_frontier_bands_in_μB": 1.0, "instantaneous_local_moment_along_one_axis_by_DMFT_on_the_frontier_bands_in_μB": 0.99}, "notes_on_the_results": {"notes": ["DMFT of the paramagnet at 600 K, by w2dynamics and TRIQS on V's dxy bands alone, which in Quantum ESPRESSO's r²SCAN (with PBEsol's pseudopotentials) without spin are 1.14 eV wide and hold 1 electron in one orbital on each V. U = 2.5 eV comes from the constrained RPA, by our DFT code, whose 2.1 eV is raised by 15%, since it screens too much. That raise was chosen to suit known oxides, and near a Mott transition it decides whether there is a gap. Our DFT code gives the width as 1.08 eV, but the results rest on Quantum ESPRESSO's.", "The paramagnet is an insulator, with a gap of 1.6 eV, where the bands have none. That counts these bands alone. In r²SCAN the nearest others lie 3.2 eV below the Fermi level and 0.3 eV above it, so some may fall within the gap and narrow it.", "The number of electrons on each V fluctuates by ±0.11.", "Its moment is 0.99 μB at any instant, as a root mean square along one axis, and 0.99 μB of that lasts rather than being screened. The states peak at roughly −1.2 and +1.2 eV from the middle of the gap. The gap is found from a self-energy that is continued from imaginary frequencies, so gaps that differ by under about 0.4 eV may differ only by noise."], "on_the_method": {"caveats": ["The paramagnet is an insulator, with a gap of 1.6 eV, where the bands have none. That counts these bands alone."]}}, "run_times": {"this_calculation": ["Quantum ESPRESSO, r²SCAN ground state and orbital-projected bands (14 atoms): 3.2 min on 16 vCPUs (AMD EPYC)."]}}